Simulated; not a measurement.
{"formula": "Na3ScBr6", "space_group": "P-31c", "property": "orbital make-up of the electronic states", "method": {"name": "r²SCAN+rVV10, with Löwdin's projections of the states", "program": "our DFT code", "known_error": "In our tests on 61 crystals, our DFT code and VASP agreed within 0.05 eV on a centre and 1 point on a share nine times in ten, but another choice of orbitals often changes a share by 10 to 60% of itself, and typically moves a centre by 0.1 eV, or by 0.3 for an early metal's d and 0.7 for a metal's p."}, "notes": ["Our DFT code projects the states on free atoms' orbitals, made orthogonal by Löwdin's method, and our own script averages over energy, so counts and shares are approximate.", "A shell's centre is the mean energy of the middle 80% of its filled states, over all its element's atoms, and its marks are the means around their 10% and 90% points. Its count includes its share of the bonds, so a formally empty shell has one too.", "Energies are from the valence-band top, and states are counted down to −17 eV. A shell may have gaps between its marks, so its centre is a mean and needn't be a level. Weight in a distant band can pull a mark far out, and the centre too.", "The shares of the highest filled and the lowest empty state are means over any states that are degenerate with them. Those within 0.3 eV can differ, since a flatter band nearby can outweigh that state.", "The rest of the states lies in shells that aren't named, such as most elements' outer s, or in no orbital, as between the atoms. Most metals' empty p shells aren't projected on, so their neighbours' counts and shares take in part of that weight.", "The d shell of Sc is wide enough to take in part of the neighbours' states, so its weight in the filled states can be too high.", "These states are calculated without spin–orbit coupling, which would split Br 4p.", "The remaining notes are on the crystal's structure and ground state.", "The gap of a halide in r²SCAN+rVV10 is typically 25 to 35% too narrow, by our tests."], "structure": {"cell": {"a": 7.182, "c": 12.99}, "sites": [["Na", "2a", 0, 0, 0.25], ["Na", "4f", "1/3", "2/3", 0.5343], ["Sc", "2c", "1/3", "2/3", 0.25], ["Br", "12i", 0.0426, 0.3612, 0.129]], "relaxed_in": "r²SCAN+rVV10", "starting_structure": "a measured one from the Crystallography Open Database"}, "values": {"filled_shells": {"Sc 3d": {"electrons_per_atom": 1.5, "centre_eV": null, "lower_mark_eV": null, "upper_mark_eV": -1.0}, "Br 4p": {"electrons_per_atom": 5.6, "centre_eV": -1.1, "lower_mark_eV": -2.2, "upper_mark_eV": -0.2}}, "shares_within_0.3_eV_of_the_valence_band_top_percent": {"Br 4p": 99, "the rest": 1}, "shares_within_0.3_eV_of_the_conduction_band_bottom_percent": {"Sc 3d": 88, "Br 4p": 9, "the rest": 3}, "shares_of_the_highest_filled_state_percent": {"Br 4p": 99, "the rest": 1}, "shares_of_the_lowest_empty_state_percent": {"Sc 3d": 88, "Br 4p": 7, "the rest": 4}}, "ground_state": {"method": "r²SCAN+rVV10", "program": "our DFT code", "energy_above_hull_meV_per_atom": 13, "magnetic_order": "none"}, "notes_on_the_results": {"notes": ["Part of Sc 3d lies far down, among the s bands, which pull its lower mark down to −8.3 eV, and can pull its centre too, which comes out at −1.80 eV, so neither is given as a value."]}, "run_times": {"this_property": ["Our DFT code, r²SCAN+rVV10 single point with density of states (20 atoms, 48 k-points, 405-point k-mesh for the density of states): 30 s on 16 vCPUs (AMD EPYC)."]}}